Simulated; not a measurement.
{"series": "Capture at the levels of P_O in bixbyite In₂O₃", "what_changes": "the charge", "about": "These values are gathered from the members' own records, and the series may have further members that aren't given here. A pair of members is compared in the methods that have both. The methods disagree on it if two put it in opposite orders, each by more than any stated margin, and it's otherwise too close to tell if one is within that margin. Signs are counted likewise. A percentage is null where the mean size is within the margin. Agreement between methods doesn't show that they're right.", "quantities": [{"quantity": "the level above the valence band, in eV", "methods_and_checks": ["DFT, in supercells of 120 to 224 sites, with the screened hybrid HSE06, r²SCAN with 1/ε∞ of exact exchange (DD-r²SCAN), the middle-range hybrid HISS and plain r²SCAN. Each has its own band edges and its own curves, along the line between the two charges' minima. A small v is a vacancy. HSE06's levels passed their lab check, missing 55 measured ones, mostly in Si, Ge and GaN, by 0.13 eV on average (10% of the gap), while HISS's and r²SCAN's failed it. HSE06's differences within a host missed by 0.14 eV, nearly their own mean size, its only three in oxides were about 0.4 eV too shallow, and no gate oxide or silicon nitride was checked."], "members": [{"member": "(+4/+3)", "note": "+4 is never the stable charge. Its own record has further notes. In P_O(+4), P has left its site. In P_O(+3), P has left its site.", "HSE06": 1.38, "DD-r²SCAN": 1.91, "HISS": 1.93}, {"member": "(+2/+1)", "note": "+2 is never the stable charge. Its own record has further notes. In P_O(+2), P has left its site.", "HSE06": 1.54, "DD-r²SCAN": 2.05, "HISS": 2.03, "r²SCAN": 0.91}], "agreement": {"margin": 0.03, "all methods": {"on_each_member's_sign": {"agree": 2, "disagree": 0}, "on_each_pair's_order": {"agree": 1, "disagree": 0}}, "DD-r²SCAN against HSE06": {"on_each_member's_sign": {"agree": 2, "disagree": 0}, "on_each_pair's_order": {"agree": 1, "disagree": 0}, "mean_difference": 0.52, "mean_absolute_difference_as_percent_of_the_mean_size": 35.6, "mean_absolute_difference_in_changes_between_members_as_percent_of_their_mean_size": 12.5}, "HISS against HSE06": {"on_each_member's_sign": {"agree": 2, "disagree": 0}, "on_each_pair's_order": {"agree": 1, "disagree": 0}, "mean_difference": 0.52, "mean_absolute_difference_as_percent_of_the_mean_size": 35.6, "mean_absolute_difference_in_changes_between_members_as_percent_of_their_mean_size": 37.5}}}, {"quantity": "the mean of the two charges' relaxation energies, in eV", "methods_and_checks": ["DFT, in supercells of 120 to 224 sites, with the screened hybrid HSE06, r²SCAN with 1/ε∞ of exact exchange (DD-r²SCAN), the middle-range hybrid HISS and plain r²SCAN. Each has its own band edges and its own curves, along the line between the two charges' minima. A small v is a vacancy. These missed their lab check: 20 in HSE06, mostly in GaN, were too large by 0.17 eV on average (53% of their mean), as an offset and not a factor, though changes within a host were good to 28%."], "members": [{"member": "(+4/+3)", "note": "+4 is never the stable charge. Its own record has further notes. In P_O(+4), P has left its site. In P_O(+3), P has left its site.", "HSE06": 0.94, "DD-r²SCAN": 1.03, "HISS": 1.14}, {"member": "(+2/+1)", "note": "+2 is never the stable charge. Its own record has further notes. In P_O(+2), P has left its site.", "HSE06": 0.83, "DD-r²SCAN": 0.88, "HISS": 0.95, "r²SCAN": 0.72}], "agreement": {"margin": 0.03, "all methods": {"on_each_member's_sign": {"agree": 2, "disagree": 0}, "on_each_pair's_order": {"agree": 1, "disagree": 0}}, "DD-r²SCAN against HSE06": {"on_each_member's_sign": {"agree": 2, "disagree": 0}, "on_each_pair's_order": {"agree": 1, "disagree": 0}, "mean_difference": 0.07, "mean_absolute_difference_as_percent_of_the_mean_size": 7.9, "mean_absolute_difference_in_changes_between_members_as_percent_of_their_mean_size": 36.4}, "HISS against HSE06": {"on_each_member's_sign": {"agree": 2, "disagree": 0}, "on_each_pair's_order": {"agree": 1, "disagree": 0}, "mean_difference": 0.16, "mean_absolute_difference_as_percent_of_the_mean_size": 18.1, "mean_absolute_difference_in_changes_between_members_as_percent_of_their_mean_size": 72.7}}}, {"quantity": "the classical barrier to capturing an electron, in eV, where the level is in the gap and the curves give one under 2.5", "methods_and_checks": ["DFT, in supercells of 120 to 224 sites, with the screened hybrid HSE06, r²SCAN with 1/ε∞ of exact exchange (DD-r²SCAN), the middle-range hybrid HISS and plain r²SCAN. Each has its own band edges and its own curves, along the line between the two charges' minima. A small v is a vacancy. These missed their lab check: half of 16 in HSE06 were 0.12 to 2.3 eV where the measured activation energy is under 0.09, so a high one doesn't show that the real capture is slow."], "members": [{"member": "(+4/+3)", "note": "+4 is never the stable charge. Its own record has further notes. In P_O(+4), P has left its site. In P_O(+3), P has left its site. HSE06's, DD-r²SCAN's and HISS's rest on an extended curve.", "HSE06": 0.16}, {"member": "(+2/+1)", "note": "+2 is never the stable charge. Its own record has further notes. In P_O(+2), P has left its site.", "HSE06": 0.01, "DD-r²SCAN": 0.08, "HISS": 0.07, "r²SCAN": 0.0}]}, {"quantity": "the classical barrier to capturing a hole, in eV, where the level is in the gap and the curves give one under 2.5", "methods_and_checks": ["DFT, in supercells of 120 to 224 sites, with the screened hybrid HSE06, r²SCAN with 1/ε∞ of exact exchange (DD-r²SCAN), the middle-range hybrid HISS and plain r²SCAN. Each has its own band edges and its own curves, along the line between the two charges' minima. A small v is a vacancy. These missed their lab check: half of 16 in HSE06 were 0.12 to 2.3 eV where the measured activation energy is under 0.09, so a high one doesn't show that the real capture is slow."], "members": [{"member": "(+4/+3)", "note": "+4 is never the stable charge. Its own record has further notes. In P_O(+4), P has left its site. In P_O(+3), P has left its site.", "HSE06": 0.04, "DD-r²SCAN": 0.27, "HISS": 0.21}, {"member": "(+2/+1)", "note": "+2 is never the stable charge. Its own record has further notes. In P_O(+2), P has left its site. DD-r²SCAN's and HISS's rest on an extended curve.", "HSE06": 0.22, "DD-r²SCAN": 0.55, "r²SCAN": 0.02}]}]}